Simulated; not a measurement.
{"formula": "FeRu2Ir6", "space_group": "C2/m", "property": "electric field gradients and quadrupole couplings", "method": {"name": "r²SCAN", "program": "dft", "known_error": "These runs use the DFT code's usual PAW data, as the ground state did."}, "notes": ["The gradients are for atoms at rest. Vzz is the tensor's principal value of largest size. A coupling is the size of eQVzz/h, for the isotope's tabulated quadrupole moment Q (Stone, IAEA, INDC(NDS)-0833, 2021). A site's number counts its element's sites in the structure's order.", "Spin–orbit coupling is left out, which can move the gradients at and beside Ir. In our tests it moved some heavy elements' by next to nothing, and Bi's in Bi₂Se₃ by over half.", "The gradients are those of the magnetic state, whose order, uneven filling of the orbitals or slight distortion can give a site a gradient or an asymmetry that the structure's symmetry forbids. Where it makes a site's atoms differ, the largest is given. An NQR line leaves out the hyperfine field of that order, which would split it.", "The remaining notes are on the crystal's structure and ground state.", "r²SCAN puts the magnetic metals Cr, Fe and Co too low in energy beside many of their compounds, so one that has been made can seem unstable, most of all where that element is among its competing phases.", "r²SCAN can give a metal moments that are too large, or that the real one lacks, and can choose the wrong order."], "caution": "Some of these results are doubtful; see the notes after them.", "structure": {"cell": {"a": 11.427, "b": 3.815, "c": 6.03, "beta": 108.34}, "sites": [["Fe", "2a", 0, 0, 0], ["Ru", "4i", 0.4432, 0, 0.6629], ["Ir", "4i", 0.1081, 0, 0.6636], ["Ir", "4i", 0.2192, 0, 0.3325], ["Ir", "4i", 0.3345, 0, 0.0024]], "relaxed_in": "r²SCAN", "starting_structure": "a calculated one from the Alexandria database"}, "values": {"sites": {"Fe": {"Vzz_1e21_V_per_m2": -0.92, "asymmetry": 0.52}, "Ru": {"Vzz_1e21_V_per_m2": 1.66, "asymmetry": 0.94, "isotope": "101Ru", "quadrupole_coupling_size_MHz": 18.4, "highest_NQR_line_MHz": 4.92}, "Ir1": {"Vzz_1e21_V_per_m2": -1.74, "asymmetry": 0.79, "Vzz_axis": "at 42° to its shortest bond (to Ir)", "isotope": "191Ir", "quadrupole_coupling_size_MHz": 34.4, "highest_NQR_line_MHz": 18.9}, "Ir2": {"Vzz_1e21_V_per_m2": 2.93, "asymmetry": 0.56, "Vzz_axis": "at 53° to its shortest bond (to Ru)", "isotope": "191Ir", "quadrupole_coupling_size_MHz": 57.8, "highest_NQR_line_MHz": 30.3}, "Ir3": {"Vzz_1e21_V_per_m2": -4.29, "asymmetry": 0.31, "Vzz_axis": "at 89° to its shortest bond (to Fe)", "isotope": "191Ir", "quadrupole_coupling_size_MHz": 84.6, "highest_NQR_line_MHz": 43.0}}}, "ground_state": {"method": "r²SCAN", "program": "dft", "energy_above_hull_meV_per_atom": 51, "magnetic_order": "antiferromagnetic"}, "notes_on_the_results": {"notes": ["At Ir1, a coarser mesh of k-points changes the gradient by 10%.", "By Löwdin's projections in the DFT code, Ir1's d orbitals hold 7.85 electrons, and dxy + dx²−y² − (dxz + dyz)/2 − dz² is 0.00, with z along the axis of Vzz; Ir2's d orbitals hold 7.87 electrons, and dxy + dx²−y² − (dxz + dyz)/2 − dz² is +0.06, with z along the axis of Vzz; Ir3's d orbitals hold 7.88 electrons, and dxy + dx²−y² − (dxz + dyz)/2 − dz² is +0.02, with z along the axis of Vzz. These counts move charge from anions to cations, so they compare only between sites with like neighbours, and to about 0.03 electron. A positive imbalance makes Vzz more positive, but uneven p orbitals, which aren't counted, often outweigh it.", "The gradient at Ir1, Ir2 and Ir3 is less sure than the known error says.", "At Fe and Ru, a coarser mesh of k-points may change the gradient by up to a quarter, or by 0.04 × 10²¹ V/m² where it is small.", "Where the asymmetry is near 1, Vzz's sign and axis say little."]}, "run_times": {"this_property": ["r²SCAN single point with electric field gradients (18 atoms, 864 k-points, spin-polarised): 2.9 min on 16 vCPUs (Intel Xeon).", "r²SCAN single point with electric field gradients on a coarser k-mesh as a check (18 atoms, 432 k-points, spin-polarised): 72 s on 16 vCPUs (Intel Xeon).", "r²SCAN single point (18 atoms, 432 k-points, spin-polarised): 2.9 min on 16 vCPUs (AMD EPYC).", "Together these used 1.9 vCPU-hours."]}}